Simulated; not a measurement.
{"formula": "TlCaSeBr", "space_group": "R3m", "property": "refractive index and optical absorption", "method": {"name": "r²SCAN+rVV10 by independent particles, moved to HSE06's gap, without excitons, local fields, phonons or spin–orbit coupling", "program": "dft", "known_error": "In our tests on 54 crystals with direct gaps over 1.2 eV, it missed the refractive index measured below the gap by 3% on average, while Abbe numbers were about a quarter too high, and absorption near the edge was often only half the measured."}, "notes": ["Local fields would lower the index and the absorption most for light polarised perpendicular to its layers. In our tests on four layered semiconductors, that index less the one within the layers was 0.2 to 0.6 too high, so a large birefringence may be half the real one, and a small one many times too small or of the wrong sign. If p, d or f levels of Tl form a band edge, spin–orbit coupling mixes them, which can shrink the spread between polarisations.", "The onsets share the error of HSE06's gap. In our tests on ten halides of Tl or Pb, HSE06 without spin–orbit coupling missed the measured gap by 0.3 eV on average, either way.", "In our tests on five halides of Tl or Pb, HSE06's gap with the coupling was 0.4 to 1.0 eV narrower than the measured one.", "Coordinates of k are in the reciprocal axes of the conventional cell.", "The remaining notes are on the crystal's structure and ground state.", "Without spin–orbit coupling, the gap in r²SCAN+rVV10 of a halide of Tl or Pb is typically about 10% too narrow.", "With spin–orbit coupling a gap in r²SCAN+rVV10 is usually too narrow, so it needn't be nearer the real one than the gap without."], "caution": "Some of these results are doubtful; see the notes after them.", "structure": {"cell": {"a": 4.212, "c": 24.083}, "sites": [["Tl", "3a", 0, 0, 0], ["Ca", "3a", 0, 0, 0.1888], ["Se", "3a", 0, 0, 0.5874], ["Br", "3a", 0, 0, 0.7851]], "relaxed_in": "r²SCAN+rVV10", "starting_structure": "a calculated one from the Alexandria database"}, "values": {"refractive_index_at_long_wavelengths": 2.28, "electronic_permittivity": 5.21, "refractive_index_at_589_nm": 2.42, "refractive_index_at_589_nm_by_polarisation": {"across c": 2.41, "along c": 2.44}, "birefringence_at_long_wavelengths": 0.031, "birefringence_at_589_nm": 0.03, "abbe_number": 12, "onset_of_direct_absorption_at_1_per_μm_eV": 3.49, "onset_above_band_gap_eV": 0.53, "onset_of_direct_absorption_at_10_per_μm_eV": 3.82, "direct_absorption_at_589_nm_per_μm": 0, "efficiency_of_an_ideal_solar_cell_0.5_μm_thick_by_direct_absorption_percent": 1.4}, "ground_state": {"method": "r²SCAN+rVV10", "program": "dft", "energy_above_hull_meV_per_atom": 33, "magnetic_order": "none"}, "notes_on_the_results": {"notes": ["Every transition is moved up by 0.27 eV, which makes the least direct gap 3.23 eV, as in HSE06. The band gap in HSE06 is 2.95 eV, and without phonons nothing is absorbed between the two.", "The transition across r²SCAN+rVV10's least direct gap, at the zone-boundary point k = (0, 0, 1.5), is allowed: its Kane energy 2|p|²/m is 2.62 eV, as a mean over polarisations (0.00 across c and 7.9 along c).", "Some polarisation reaches 1 per μm at 3.26 eV, and at 3.76 eV all of them do, a spread of 0.50 eV. By axis, it is first reached at 3.76 eV across c and 3.26 eV along c.", "Up to 10 eV, the mean ε₂, smoothed by 0.1 eV, has peaks of 6.4 at 4.1 eV, 11 at 5.1 eV, 10 at 5.9 eV and 3.9 at 8.0 eV.", "Sunlight (AM1.5G) offers 2.1 mA/cm² above the band gap of 2.95 eV, of which a film 500 nm thick on a mirror, with no reflection at its front, absorbs 0.6 by direct transitions. With only the radiative loss of a perfect absorber with that gap, a film's efficiency would be 1.4%.", "Spin–orbit coupling, which is left out, narrows the least direct gap by 0.17 eV, and may move the onsets by as much."]}, "run_times": {"this_property": ["HSE06 single point with band energies (4 atoms, 100 k-points, bands at 3 k-points): 10 s on 16 vCPUs (AMD EPYC).", "r²SCAN+rVV10 single point with independent-particle optics (4 atoms, 196 k-points, 51 bands, k·p interpolation between the k-points): 44 s on 4 vCPUs (Intel Xeon).", "r²SCAN+rVV10 single point with independent-particle optics (4 atoms, 196 k-points, 1 k-point for the optics, 15 empty bands): 24 s on 4 vCPUs (Intel Xeon).", "Together these used 7.2 vCPU-minutes."]}}